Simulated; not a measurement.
{"formula": "ScZr2Bi", "space_group": "Cmcm", "property": "plasma frequency and Fermi velocity", "method": {"name": "r²SCAN", "program": "The DFT code and BoltzTraP2 26.3.1", "known_error": "In our tests on 28 metals, its plasma frequencies missed the measured ones by 13% in the median and were mostly too high, most of all in the magnets Fe and FeSn, at 1.7 and 2.6 times the measured."}, "notes": ["BoltzTraP2 interpolated the bands from 1296 irreducible k-points. The sums over the Fermi surface are at 300 K, without spin–orbit coupling. The plasma frequency is Drude's, unscreened. All electrons are taken to have one mean free path λ, which isn't calculated. Correlations that make electrons heavier are left out."], "values": {"plasma_frequency_eV": 2.59, "rms_fermi_velocity_1e5_m_per_s": 2.59, "resistivity_times_mean_free_path_1e-16_ohm_m2": 20.5, "lowest_plasma_frequency_eV": 2.11, "highest_plasma_frequency_eV": 2.89, "resistivity_times_mean_free_path_along_best_axis_1e-16_ohm_m2": 16.6, "resistivity_times_mean_free_path_along_worst_axis_1e-16_ohm_m2": 30.6}, "structure": {"cell": {"a": 4.31, "b": 20.961, "c": 4.32}, "sites": [["Sc", "4c", 0, 0.1894, 0.25], ["Zr", "4c", 0, 0.5547, 0.25], ["Zr", "4c", 0, 0.9445, 0.25], ["Bi", "4c", 0, 0.3314, 0.25]], "relaxed_in": "r²SCAN", "starting_structure": "a calculated one from the Alexandria database"}, "ground_state": {"method": "r²SCAN", "program": "dft", "energy_above_hull_meV_per_atom": 0, "magnetic_order": "none"}, "notes_on_the_results": {"notes": ["The plasma frequency is 2.89 eV along c, 2.71 along a and 2.11 along b, with a root mean square of 2.59. On their own k-mesh, these sums have 0.94 states per eV and atom at the Fermi level.", "The resistivity times λ is 16.6 × 10⁻¹⁶ Ω m² along c, 18.6 along a and 30.6 along b, with a harmonic mean of 20.5."]}, "run_times": {"this_property": ["r²SCAN single point with band energies (8 atoms, 270 k-points, bands at 85 k-points): 24 s on 4 vCPUs (AMD EPYC).", "r²SCAN single point with band energies, 6 runs (8 atoms, 270 k-points): from 10 s (bands at 216 k-points) to 30 s (bands at 1,296 k-points) on 16 vCPUs (AMD EPYC), summing to 99 s.", "BoltzTraP2, band interpolation and Boltzmann transport, 4 runs (8 atoms): from 3 s (6 bands, 85 irreducible k-points) to 10 s (8 bands, 1,296 irreducible k-points) on 4 vCPUs (AMD EPYC), summing to 20 s.", "Together these used 29 vCPU-minutes."]}}